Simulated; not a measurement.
{"title": "Ru dissolved in Ir", "series": ["Guests in Ir, on the host's site", "Ru in elemental metals, on the host's site"], "method": "Plane-wave PAW DFT in our DFT code, in a neutral periodic cell of the ideal crystal, of fixed size, at 0 K, with no zero-point energy or spin–orbit coupling. The learned potential PET-OMat-S 1.0 proposed starting structures, and gives none of the values. r²SCAN relaxed them with quicker settings: a 2×2×2 k-mesh, a smearing of 0.2 eV, coarser grids, larger cores for a host's late metals, and plane waves that fade out around 390 eV. r²SCAN's energies are single points at those structures, on a 6×6×6 mesh (interpolated from a coarser one) with that cutoff at 570 eV and a search for lower electronic and magnetic states, and are extrapolated from a smearing of 0.1 eV to none. PBEsol, RPBE and optB86b-vdW gave single points on the coarse mesh, with spin only where r²SCAN has moments and with those structures stretched to each one's own lattice, and take r²SCAN's correction for the mesh.", "definitions": "A solution energy is that of putting one guest atom in the crystal, and is positive where that costs energy. The guest comes from hexagonal close-packed Ru. A removed host atom joins the host. A relaxation volume is by how much the defect would swell a free crystal, from the cell's pressure. The strain energy is roughly what that swelling would take off the solution energy, and hasn't been taken off. A route's highest saddle includes the making of any vacancy, and so is its activation energy in equilibrium, along its easiest direction. Routes and sites that aren't listed aren't compared, and may be lower.", "known_errors": "These solution energies haven't been checked against measurements. In metals, solutes' activation energies by vacancies were on average 6% off the measured ones, and their differences 74%. That misses our mark for the differences. In tests, a final mesh 1.6 times as dense moved 9 solution energies by 0.03 eV on average (0.9% of their size, and 0.06 eV at most). Cells of twice the size moved 15 solution energies by 0.05 eV on average (1.4% of their size, and 0.19 eV at most). VASP in our DFT code's place moved 9 solution energies by 0.01 eV on average (0.3% of their size, and 0.03 eV at most).", "host": {"name": "Ir", "structure": "face-centred cubic", "space_group": "Fm-3m (225)", "r²SCAN lattice constants, Å": [3.845, 3.845, 3.845], "r²SCAN bulk modulus, GPa": 377, "supercell": "108 sites, at least 11.53 Å from their images"}, "sites": {"on the Ir site": {"solution energy, eV": {"r²SCAN": -0.19, "PBEsol": -0.2, "RPBE": -0.17, "optB86b-vdW": -0.18}, "agreement": "r²SCAN, PBEsol, RPBE and optB86b-vdW put it from -0.20 to -0.17 eV, a spread of 16% of r²SCAN's value.", "in r²SCAN": {"guest's nearest atoms' distances, Å": {"Ir": [2.71, 2.71, 2.71, 2.71, 2.71, 2.71, 2.71, 2.71, 2.71, 2.71, 2.71, 2.71]}, "guest's Bader charge, e": 0.38, "guest's Bader volume, Å³": 12.5, "guest's moment, μB": 0.0, "relaxation volume, Å³": -0.7, "those distances in the perfect crystal, Å": {"Ir": [2.72, 2.72, 2.72, 2.72, 2.72, 2.72, 2.72, 2.72, 2.72, 2.72, 2.72, 2.72]}, "guest's distance from the site, Å": 0.0, "largest move of a host atom, Å": 0.01, "strain energy of the fixed cell, eV": 0.0, "atoms around the guest (x y z from it, Å)": "Ir 0.00 1.91 1.91; Ir 1.91 0.00 1.91; Ir 0.00 -1.91 1.91; Ir 1.91 1.91 0.00; Ir 0.00 1.91 -1.91; Ir 1.91 -1.91 0.00; Ir 1.91 0.00 -1.92; Ir 0.00 -1.91 -1.91; Ir -1.92 0.00 1.91; Ir -1.92 1.91 0.00; Ir -1.92 0.00 -1.92; Ir -1.92 -1.91 0.00"}}}, "compared": {"each route's highest saddle over the guest on its lowest site, eV": {"by vacancies": {"r²SCAN": 4.38, "PBEsol": 4.81, "RPBE": 4.08, "optB86b-vdW": 4.51}}}, "run_times": ["r²SCAN relaxation of the perfect supercell, in our DFT code (108 atoms): 62 s on 16 vCPUs (AMD EPYC).", "r²SCAN single points at the full cutoff, on the fine mesh with a search for lower electronic states, and on the coarse mesh, in our DFT code, 2 runs (108 atoms): 954 to 1,034 s each on 16 vCPUs (AMD EPYC).", "single points in PBEsol, RPBE, optB86b-vdW, in our DFT code, 2 runs (108 atoms): 226 to 327 s each on 8 vCPUs (AMD EPYC).", "relaxations of a reference crystal or molecule in each functional, in our DFT code, 4 runs (1 to 2 atoms): 8 to 20 s each on 8 vCPUs (AMD EPYC).", "a search for single sites' forms with the learned potential PET-OMat-S 1.0, which only proposes structures (108 atoms): 32 s on 4 vCPUs (Intel Xeon).", "r²SCAN relaxations of one site, in our DFT code (108 atoms): 136 s on 8 vCPUs (AMD EPYC)."]}